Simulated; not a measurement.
{"formula": "LaVO4", "space_group": "P2_1/c", "property": "the optical frequencies, with the atoms that move in each", "method": {"name": "lattice dynamics at Γ, starting from the crystal as relaxed in LDA", "program": "our DFT code", "run_in": "LDA", "as_run": ["Our DFT code calculated the vibrations at Γ by perturbation theory in LDA, for the relaxed crystal."], "in_general": "The harmonic frequencies at the zone centre of the primitive cell are calculated in the ground state's own method and magnetic order, for a metal or an insulator. They leave out the longitudinal shift, anharmonicity and the rest of the zone, so they can't show that a crystal is stable. Against 15 or more crystals' measurements, r²SCAN's and HSE06's highest frequency was typically 2 or 3% off, more if soft. Our DFT code gives the force constants, or VASP the forces on displaced atoms, from which our own scripts take them. The scripts impose the crystal's symmetry and the acoustic sum rule, and find the modes."}, "notes": ["Our DFT code calculated the vibrations at Γ by perturbation theory in LDA, for the relaxed crystal."], "values": {"lowest_optical_vibration_at_Γ_in_cm⁻¹": 68, "highest_vibration_at_Γ_without_the_longitudinal_shift_in_cm⁻¹": 902}, "structure": {"cell": {"a": 6.598, "b": 7.172, "c": 8.231, "beta": 125.64}, "sites": [["La", "4e", 0.1719, 0.1572, 0.2768], ["V", "4e", 0.3148, 0.6665, 0.1993], ["O", "4e", 0.1067, 0.6549, 0.6133], ["O", "4e", 0.1836, 0.0023, 0.7571], ["O", "4e", 0.3422, 0.6074, 0.015], ["O", "4e", 0.3864, 0.224, 0.1177]], "relaxed_in": "LDA", "starting_structure": "a measured one from the Crystallography Open Database"}, "notes_on_the_results": {"notes": ["Optical vibrations at Γ in cm⁻¹, each with the element that has the largest share of its kinetic energy: 68 (70% La), 74 (74% La), 80 (72% La), 91 (66% La), 95 (58% O), 98 (61% La), 107 (74% La), 109 (70% La), 122 (57% O), 124 (79% La), 129 (74% La), 130 (67% O), 136 (61% O), 151 (54% O), 158 (74% O), 159 (59% O), 163 (46% O), 163 (90% O), 172 (40% La), 179 (36% V), 180 (50% La), 193 (48% O), 198 (74% O), 209 (81% O), 217 (54% O), 230 (79% O), 231 (84% O), 239 (77% O), 241 (75% O), 251 (70% O), 259 (82% O), 261 (90% O), 261 (95% O), 288 (87% O), 297 (90% O), 298 (78% O), 302 (95% O), 324 (83% O), 326 (93% O), 345 (97% O), 357 (87% O), 368 (96% O), 369 (93% O), 386 (89% O), 387 (94% O), 393 (89% O), 398 (90% O), 425 (78% O), 429 (89% O), 433 (77% O), 437 (76% O), 441 (96% O), 480 (82% O), 790 (66% O), 794 (68% O), 795 (65% O), 812 (68% O), 815 (65% O), 816 (69% O), 834 (72% O), 841 (72% O), 855 (71% O), 857 (80% O), 861 (68% O), 871 (97% O), 872 (87% O), 883 (98% O), 891 (82% O), 902 (78% O). In a polar crystal these are the transverse frequencies.", "Each element's frequency in cm⁻¹, if one of its atoms moved in every primitive cell, all in step, with the other atoms held, as a root mean square over sites and directions: La 137, V 519 and O 496. The root mean square of all the frequencies at Γ, with the three acoustic ones as zero, is 461 cm⁻¹."]}, "run_times": {"this_calculation": ["Our DFT code, LDA DFPT Γ-point phonons with their ground state (24 atoms, 36 k-points): 28 s on 16 vCPUs (AMD EPYC)."]}}